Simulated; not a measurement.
{"reaction": "GaMe2(OiPr) → GaMe2 + OiPr", "what": "Loss of OiPr from isopropoxodimethylgallium as a radical, in the gas", "ligands": {"Me": "methyl", "OiPr": "isopropoxo"}, "about": "Each species is calculated as one uncharged molecule in vacuum, in its lowest form found, whatever its form in a real solid, liquid or vapour. Molecules are chosen to fill series, and some have never been made.", "series": ["Loss of OiPr from MMe2(OiPr) as a radical, in the gas", "Loss of X from GaMe2X as a radical, in the gas", "Loss of OiPr from Ga(OiPr)Z2 as a radical, in the gas"], "method": {"program": "The DFT code, in Gaussian basis sets, with all electrons and scalar relativity (X2C).", "structures": "Shapes, conformers and spins were searched with the learned potential OrbMol-v2. The lowest few of each spin were then relaxed in PBE0-D3(BJ), which also gave the harmonic vibrations. That used x2c-TZVPPall on C and H, and the energies' basis on other atoms.", "energies": "Single points on those structures, each with a search for lower electronic states, in x2c-TZVPPall (quadruple zeta from K on) with added diffuse functions, and with no counterpoise correction. Open shells are unrestricted, and so is a singlet where that lowers it. Each species has the spin that is lowest in ωB97M-V, which is the main method. ωB97M(2) is a double hybrid.", "CCSD(T)": "On restricted Hartree–Fock orbitals, in x2c-TZVPPall, plus MP2's change on going to x2c-QZVPPall with added diffuse functions. Hf to Hg instead have cc-pwCVTZ-PP and cc-pwCVQZ-PP, with core potentials. The valence is correlated, with any shells just under it, and the rest is frozen. It isn't extrapolated to a complete basis.", "thermal_terms": "An ideal gas at 1 bar, of rigid rotors with PBE0-D3(BJ)'s unscaled harmonic vibrations. The entropy of modes under about 100 cm⁻¹ is damped by Grimme's formula. Only one conformer counts, so entropies and free energies of floppy molecules are rough. All the methods share these terms, and the spin–orbit shift.", "charges_and_bond_orders": "Intrinsic charges and spin populations come from the DFT code's own form of intrinsic atomic orbitals, and bond orders are Wiberg–Mayer indices in similar orbitals.", "spin_orbit_coupling": "Only degenerate radicals' first-order lowering is counted, from their PBE0 orbitals, or for a free atom from the DFT code's built-in PBE atom."}, "check_against_measurements": "This reaction counts as unchecked, as the check had too few cases like it. On 36 measured main-group bond enthalpies (nearly all to H, halogens or alkyls, and none of them to Ga or In), ωB97M-V is off by a mean of 10 kJ/mol (3.1%), and passes the marks that were set beforehand.", "check_of_the_search": "Of 139 random reactions that were searched again, with 2.5 times the effort and other random starts, 0 of 263 species and 2 of 32 saddles came out over 4 kJ/mol lower. The largest fall in a barrier was 41 kJ/mol (13%). The reaction enthalpies moved by a mean of 0.1 kJ/mol (0.04%). That leaves out 1 whose repeat hadn't ended.", "products_less_reactants": {"enthalpy_at_298_K_kJ_per_mol": {"ωB97M-V": 401.0, "PBE0-D3(BJ)": 385.0, "r²SCAN-D4": 383.1, "ωB97M(2)": 412.7, "CCSD(T)": 417.7}, "agreement": "The 5 values agree on its sign. They span 35 kJ/mol, or 9% of ωB97M-V's.", "its_parts_kJ_per_mol": {"ωB97M-V electronic energy": 413.7, "spin–orbit shift": 0.0, "PBE0-D3(BJ) zero-point energy": -13.8, "heating to 298 K": 1.1}, "PBE0-D3(BJ)_entropy_at_298_K_J_per_mol_K": 176, "ωB97M-V_Gibbs_energy_at_1_bar_kJ_per_mol": {"298 K": 349, "500 K": 311, "700 K": 273}, "D3(BJ)_dispersion's_part_of_PBE0's_value_kJ_per_mol": 9.3}, "the_broken_bond_in_PBE0-D3(BJ)": {"ligand": "OiPr", "distances_Å": {"Ga–O": 1.792}, "bond_order": 0.85, "relaxed_force_constant_N_per_m": 340, "ligand's_intrinsic_charge_e": -0.44, "ligand's_Bader_charge_e": -0.67, "electronic_energy_to_part_the_unrelaxed_fragments_kJ_per_mol": 408, "their_relaxation_afterwards_kJ_per_mol": {"the rest": -6, "the ligand": -5}}, "ceilings_on_the_rate": {"method": "A rough ceiling, as no path was searched: the equilibrium constant, times the rate at which the two products would rejoin if every collision of hard spheres 5 Å across did so, and at most kT/h. A barrier to rejoining, a change of spin or the need to line up makes the real rate lower, perhaps by powers of ten. It's the forward rate alone, in the high-pressure limit, so a small molecule at a reactor's pressure can be far slower, and a surface far faster. The rates aren't checked against measurements, and an error of 10 kJ/mol changes one 8-fold at 300 °C. The methods share their entropies, whose error can be tenfold too, and isn't in the spread.", "200 °C": {"log10_of_the_rate_per_s": {"ωB97M-V": -25.1, "PBE0-D3(BJ)": -23.3, "r²SCAN-D4": -23.1, "ωB97M(2)": -26.4, "CCSD(T)": -26.9}, "spread_across_methods_in_powers_of_ten": 3.8, "in_ωB97M-V": {"set_by": "the products' parting", "ΔH_kJ_per_mol": 400, "log10_of_the_prefactor_of_exp(−ΔH/RT)_per_s": 19.1}}, "300 °C": {"log10_of_the_rate_per_s": {"ωB97M-V": -17.3, "PBE0-D3(BJ)": -15.8, "r²SCAN-D4": -15.7, "ωB97M(2)": -18.4, "CCSD(T)": -18.8}, "spread_across_methods_in_powers_of_ten": 3.2, "in_ωB97M-V": {"set_by": "the products' parting", "ΔH_kJ_per_mol": 399, "log10_of_the_prefactor_of_exp(−ΔH/RT)_per_s": 19.1}}, "400 °C": {"log10_of_the_rate_per_s": {"ωB97M-V": -11.9, "PBE0-D3(BJ)": -10.6, "r²SCAN-D4": -10.5, "ωB97M(2)": -12.8, "CCSD(T)": -13.2}, "spread_across_methods_in_powers_of_ten": 2.7, "in_ωB97M-V": {"set_by": "the products' parting", "ΔH_kJ_per_mol": 398, "log10_of_the_prefactor_of_exp(−ΔH/RT)_per_s": 19.0}}}, "species": [{"species": "GaMe2(OiPr)", "name": "isopropoxodimethylgallium", "formula": "C5H13GaO", "spin": "singlet", "starts_relaxed": {"by the learned potential": 32, "by DFT, until clearly higher": 2}, "in_PBE0-D3(BJ)": {"bonds_to_the_centre": [{"ligand": "Me", "count": 2, "distances_Å": {"Ga–C": 1.953}, "bond_order": 0.87, "relaxed_force_constant_N_per_m": 234, "ligand's_intrinsic_charge_e": -0.3}, {"ligand": "OiPr", "count": 1, "distances_Å": {"Ga–O": 1.792}, "bond_order": 0.85, "relaxed_force_constant_N_per_m": 340, "ligand's_intrinsic_charge_e": -0.44}], "angles_degrees": {"C–Ga–C": [130], "C–Ga–O": [112, 118]}, "centre's_charge_e": {"intrinsic": 1.03, "Bader": 1.47}, "dipole_moment_D": 1.54, "highest_filled_level_eV": -7.43, "orbital_gap_eV": 7.0, "zero_point_energy_kJ_per_mol": 444.9, "entropy_at_298_K_J_per_mol_K": 447, "strongest_harmonic_infrared_bands_[cm⁻¹,km/mol]": [[657, 54], [778, 82], [1022, 101], [1166, 114], [3129, 92]], "atoms_Å": "Ga 0.000 0.000 0.000; C -0.622 -1.696 0.742; H -1.449 -2.101 0.159; H -0.984 -1.539 1.762; H 0.180 -2.434 0.781; C -0.998 1.466 -0.796; H -1.690 1.895 -0.069; H -0.316 2.246 -1.135; H -1.590 1.118 -1.644; C 4.060 -0.262 -0.044; C 2.712 -0.562 0.582; C 2.753 -0.419 2.093; O 1.763 0.319 0.026; H 4.007 -0.366 -1.129; H 4.356 0.764 0.185; H 4.830 -0.940 0.333; H 2.449 -1.605 0.344; H 3.500 -1.082 2.535; H 2.998 0.610 2.362; H 1.782 -0.666 2.531"}}, {"species": "GaMe2", "name": "dimethylgallium", "formula": "C2H6Ga", "spin": "doublet", "⟨S²⟩_in_ωB97M-V": 0.752, "starts_relaxed": {"by the learned potential": 16, "by DFT, until clearly higher": 1}, "in_PBE0-D3(BJ)": {"bonds_to_the_centre": [{"ligand": "Me", "count": 2, "distances_Å": {"Ga–C": 1.987}, "bond_order": 0.91, "relaxed_force_constant_N_per_m": 194, "ligand's_intrinsic_charge_e": -0.29}], "angles_degrees": {"C–Ga–C": [119]}, "centre's_charge_e": {"intrinsic": 0.59, "Bader": 0.81}, "centre's_intrinsic_spin_population": 0.76, "dipole_moment_D": 0.6, "highest_filled_level_eV": -4.92, "orbital_gap_eV": 3.0, "zero_point_energy_kJ_per_mol": 183.1, "entropy_at_298_K_J_per_mol_K": 323, "strongest_harmonic_infrared_bands_[cm⁻¹,km/mol]": [[501, 15], [542, 47], [774, 46], [3034, 21], [3117, 23]], "atoms_Å": "Ga 0.000 0.000 0.000; C -1.288 1.513 0.033; H -2.284 1.221 0.361; H -0.901 2.288 0.702; H -1.352 1.936 -0.973; C 1.880 0.365 -0.533; H 2.501 -0.528 -0.547; H 2.306 1.087 0.170; H 1.880 0.819 -1.527"}}, {"species": "OiPr", "name": "isopropoxyl radical", "formula": "C3H7O", "smiles": "CC(C)[O]", "spin": "doublet", "⟨S²⟩_in_ωB97M-V": 0.754}], "run_times": ["search over shapes, conformers and spins, with the learned potential OrbMol-v2, 3 runs (9 to 20 atoms): 14 to 175 s each on 4 vCPUs (AMD EPYC).", "PBE0-D3(BJ) relaxations and vibrations, in the DFT code (20 atoms): 191 s on 8 vCPUs (AMD EPYC).", "single points in four functionals, with PBE0's charges and bond orders, in the DFT code (20 atoms): 103 s on 8 vCPUs (AMD EPYC).", "PBE0-D3(BJ) relaxations and vibrations, in the DFT code, 2 runs (9 to 11 atoms): 35 to 87 s each on 4 vCPUs (AMD EPYC).", "single points in four functionals, with PBE0's charges and bond orders, in the DFT code, 2 runs (9 to 11 atoms): 49 to 61 s each on 4 vCPUs (AMD EPYC).", "CCSD(T) in a triple-zeta basis, and MP2 in a quadruple-zeta one, in the DFT code (20 atoms): 318 s on 16 vCPUs (AMD EPYC).", "CCSD(T) in a triple-zeta basis, and MP2 in a quadruple-zeta one, in the DFT code, 2 runs (9 to 11 atoms): 42 to 95 s each on 8 vCPUs (AMD EPYC).", "PBE0-D3(BJ) single points of the two unrelaxed fragments, in the DFT code (9 atoms): 11 s on 4 vCPUs (AMD EPYC)."]}